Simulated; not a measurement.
{"formula": "Zr4Sb2AsP", "space_group": "P-3m1", "property": "optical response and colour of a metal", "method": {"name": "r²SCAN", "program": "dft", "known_error": "In our tests on 21 metals, its reflectance near 633 nm missed the measured one by 4 percentage points in the median, but by 19 to 28 in copper, TiN and AuAl₂, and in an earlier test by 38 in VN."}, "notes": ["The spectrum is that of independent particles, without local fields or spin–orbit coupling. The free electrons' damping isn't calculated, but taken as 0.1 eV. The transitions between bands are smeared by 0.1 eV, and their lifetimes, which would smooth peaks and dips, are left out.", "A reflectance is a flat surface's at normal incidence, and the colour is that of its mirror reflection in daylight. They and ε are means over polarisations. The film is free-standing and has that mean ε, and the sunlight is AM1.5G. The sphere is far smaller than the wavelength, and a value for a range is a mean over photon energy.", "The lowest plasmon is taken as the first energy at which ε₁ rises through zero with an ε₂ under 2, or under 5 if that zero is sharp. The strongest peak of energy loss can lie far higher. Over 8 eV ε₁ often grazes zero, so the plasmon can be many eV wide, and another zero could have counted. Its energy hasn't been tested against measurement."], "values": {"unscreened_plasma_energy_of_free_electrons_eV": 2.4, "least_unscreened_plasma_energy_over_polarisations_eV": 1.98, "polarisation_of_plasmon_and_onset": "across c", "lowest_plasmon_eV": 17.75, "interband_onset_eV": null, "reflectance_percent": {"450 nm": 49, "550 nm": 46, "633 nm": 46, "650 nm": 47}, "permittivity_at_633_nm": {"ε1": 3.9, "ε2": 17}, "interband_ε2": {"0.5 eV": 56, "0.75 eV": 40, "1 eV": 32, "1.25 eV": 28, "1.5 eV": 22, "2 eV": 16, "3 eV": 15, "5 eV": 9.4}, "colour_CIELAB": {"L*": 73, "a*": 1, "b*": -2, "C*": 3}, "sunlight_absorbed_by_an_opaque_piece_percent": 48, "daylight_through_a_10_nm_film_percent": 27, "width_of_hyperbolic_range_eV": 0.0, "absorption_of_a_small_sphere_in_water_um2_per_um3": {"400 to 700 nm": 13, "700 to 1350 nm": 5.9}, "mean_interband_ε2_from_800_to_2500_nm": 34}, "structure": {"cell": {"a": 3.886, "c": 13.368}, "sites": [["Zr", "2d", "1/3", "2/3", 0.1097], ["Zr", "2d", "1/3", "2/3", 0.3992], ["Sb", "2d", "1/3", "2/3", 0.7468], ["As", "1a", 0, 0, 0], ["P", "1b", 0, 0, 0.5]], "relaxed_in": "r²SCAN", "starting_structure": "a calculated one from the Open Quantum Materials Database"}, "ground_state": {"method": "r²SCAN", "program": "dft", "energy_above_hull_meV_per_atom": 2, "magnetic_order": "none"}, "notes_on_the_results": {"notes": ["The free electrons' plasma energy is 2.40 eV (2.6 across c and 2.0 along c). The plasmon is given for light polarised across c, where the crystal conducts best. That polarisation's ε₁ first rises through zero at 0.78 eV, but with an ε₂ of 38 that is too damped to count as a plasmon. The lowest zero that is sharp, or has little loss, is the plasmon at 17.75 eV.", "For light polarised across c, the ε₂ of the transitions between bands is already over 1 at 0.3 eV, the lowest energy that is looked at, so no onset is given. A clear window, in which it stays under 1 just above the plasmon, is looked for only where the plasmon lies under 5 eV.", "At 633 nm, by axis, ε is 4.3 + 13i across c and 3.0 + 23i along c. Depending on the polarisation, it reflects 42% across c and 54% along c, a contrast of 12 points.", "The absorption of a small sphere of it in water has no strong, clear peak between 0.5 and 5 eV, but rises to 51 μm² per μm³ by 5 eV. The sphere's plasmon needs ε₁ near −3.5 and a small ε₂.", "From 3.78 eV to 4.72 eV, ε₁ is negative for one polarisation and positive for another, and that is the widest of several such stretches. But to count as hyperbolic it has to be larger in size than ε₂ in both, and no such range is 0.05 eV wide. Within that stretch it comes nearest at 4.31 eV, where ε is −0.81 + 9.3i across c and 0.85 + 9.9i along c."]}, "run_times": {"this_property": ["r²SCAN single point with independent-particle optics (8 atoms, 450 k-points, 121 bands, k·p interpolation between the k-points): 89 s on 4 vCPUs (AMD EPYC)."]}}